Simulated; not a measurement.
{"formula": "Cs4HF3", "space_group": "Pm-3m", "property": "effective masses", "method": {"name": "r²SCAN+rVV10 without spin–orbit coupling or phonons, as the bare bands' conductivity masses, averaged over each edge's carriers at 300 K", "program": "The DFT code and BoltzTraP2 26.3.1", "known_error": "In our tests against HSE06 with spin–orbit coupling, r²SCAN's mean masses were 8% off for the electrons of 12 semiconductors and 13% off for the holes of nine, which were mostly too light."}, "notes": ["The distance to the next band is the least at one k-point, among the states within 0.1 eV of the edge.", "The remaining notes are on the crystal's structure and ground state.", "The gap in r²SCAN+rVV10 is typically 20 to 30% too narrow, by our tests."], "values": {"electron_mass_mₑ": 0.64, "electron_density_of_states_mass_mₑ": 1.4, "effective_density_of_conduction_states_at_300_K_per_cm3": 4.1e+19, "conduction_bottom_at": "Γ", "distance_to_the_next_conduction_band_eV": 0.0, "hole_mass_mₑ": 0.62, "hole_density_of_states_mass_mₑ": 0.59, "effective_density_of_valence_states_at_300_K_per_cm3": 1.2e+19, "valence_top_at": "R", "distance_to_the_next_valence_band_eV": "over 3"}, "structure": {"cell": {"a": 5.998}, "sites": [["Cs", "1a", 0, 0, 0], ["Cs", "3c", 0, 0.5, 0.5], ["H", "1b", 0.5, 0.5, 0.5], ["F", "3d", 0.5, 0, 0]], "relaxed_in": "r²SCAN+rVV10", "starting_structure": "a calculated one from the Alexandria database"}, "ground_state": {"method": "r²SCAN+rVV10", "program": "dft", "energy_above_hull_meV_per_atom": 7, "magnetic_order": "none"}, "notes_on_the_results": {"notes": ["Three bands meet at the conduction bottom, to within 5 meV.", "Holes, whose edge lies at R: 0.62 mₑ in all directions. Their density-of-states mass, with all bands and valleys, is 0.59 mₑ. At the edge's own wavevector, the next band lies 3.95 eV lower. Among the states within 0.1 eV of the edge, that vertical distance falls to about 3.76 eV."]}, "run_times": {"this_property": ["r²SCAN+rVV10 single point with band energies, 4 runs (8 atoms, 54 k-points): from 8 s (bands at 38 k-points) to 11 s (bands at 68 k-points) on 4 vCPUs, summing to 40 s.", "r²SCAN+rVV10 single point with band energies, 2 runs (8 atoms, 54 k-points, bands at 320 k-points): 8 to 9 s each on 16 vCPUs.", "BoltzTraP2, band interpolation and Boltzmann transport (8 atoms, 5 bands, 169 irreducible k-points): 5 s on 4 vCPUs (Intel Xeon).", "Together these used 7.5 vCPU-minutes."]}}